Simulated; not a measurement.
{"fragment": "Al(CH3)3", "formula": "AlC3H9", "covered_by": "CH3*, 8 in the cell, or 7.1 a nm²", "face": "Mo(110)", "about": "Part of a network of reactions for the thermal atomic layer deposition of Mo on itself. The slab was cut from the crystal at rev-vdW-DF2's lattice (a = 3.149 Å), and is 6.7 Å thick, with its lowest 50% of atoms held. In rev-vdW-DF2's tests of this slab with Cl, CO and an adatom, a finer k-mesh than the energies' moved an energy of adsorption by up to 0.03 eV (1.5%), a wider cell (where the site was the same) by 0.02 eV (0.8%), and more held layers by 0.02 eV (0.9%), where the percentages are of those energies' mean size. ", "method": "Plane-wave PAW DFT in our DFT code. rev-vdW-DF2 made the structures and vibrations, from starts that learned potentials proposed, and r²SCAN+rVV10, optB88-vdW and RPBE are single points on those structures. optB88-vdW is close kin to rev-vdW-DF2, so their agreement shows little. RPBE has no dispersion, so it binds large fragments too weakly, to the slab and to each other. A star marks what is adsorbed. Energies are electronic, with no zero-point energy unless they say so. PET-MAD ran with D3 dispersion. The slab is Mo64, with its lowest 32 atoms held, in a cell of 1.12 nm² by 25 Å, with a dipole correction. Its k-mesh is 2×2 shifted for structures and 3×3 for energies, which are extrapolated from a Gaussian smearing of 0.2 eV. Each energy had a search for lower electronic states. rev-vdW-DF2's also tested for a magnet, and the other methods have spin only where it found one. In a bond or a structure the slab's atoms are marked (s) and the layer's (l), and z is from the slab's highest atom under the layer alone. Atoms count as bonded within 1.22 times the sum of their covalent radii plus 0.1 Å, and hollows of different stacking aren't told apart. Wavenumbers are with the slab held still, so by the reduced mass the stretch of a bond to one of its atoms is too low, by up to about half where that atom is much the lighter. The layer is held still too, so the stretch of a heavy atom's bond to one of its light atoms can be several times too low. The layer's copies are spectators, and whatever the equation names is added to them. Every structure has that same count, which stay whole on the slab but are arranged anew, and its energy is taken against the layer alone, as its own search arranged it, which needn't be the lowest way. What is added can squeeze the spectators into the rest of a small cell, which can cost more than on a wide face at this coverage. Only a metal atom that is added, bare or in a complex, may bond to spectators, and not if one of its ligands is their like. Any other bond to one counts as another species, and so as another step. Whether such a layer would form, or last at a process's temperature, isn't tested here.", "the_layer_alone_in_rev-vdW-DF2": {"copies_by_their_bonds": {"C to 2 Mo; H to 1 Mo": 3, "C to 3 Mo": 3, "C to 2 Mo": 2}}, "known_errors": ["Against 9 binding energies of H, O and small molecules on Ru, Rh and Ir, derived from measurements, the mean absolute error was 0.33 eV (29% of the mean size) in rev-vdW-DF2, 0.49 (43%) in r²SCAN+rVV10, 0.33 (29%) in optB88-vdW and 0.29 (25%) in RPBE. In rev-vdW-DF2, all of them were too strong. RPBE's error is mostly that of NH₃ and two alkanes, which it binds too weakly or not at all. In rev-vdW-DF2, 7 differences between them of over 0.2 eV (0.61 on average) were 25% off, and 100% had the right sign. So rev-vdW-DF2 missed our pass mark (0.2 eV and 25%, with differences under 50% off and 85% right in sign). Trends between faces are barely tested. No measured case had a halogen, a precursor or a large ligand, or was on Mo or a compound.", "In all 26 whole reactions that were checked against tabulated enthalpies (of metal halides, carbonyls and RuO₄), all four methods put the way from the gaseous precursor to the film too far uphill, by a mean 1.6 to 1.9 eV a molecule (47% to 57% of the mean size). Their spread doesn't show this error, and how it's shared among the steps is unknown.", "That check is of clean faces. Among spectators only two values were checked, water's binding among O on Ru and CO's barrier to burning among O on Rh (with 0.44 of a layer, against the measured 0.5), and the mean absolute error was 0.18 eV (20% of the mean size) in rev-vdW-DF2, 0.33 (37%) in r²SCAN+rVV10, 0.18 (21%) in optB88-vdW and 0.27 (30%) in RPBE. These are too few for a pass.", "A lower arrangement may exist. A fragment that is no step's reactant has seldom had such a start.", "Of 161 random states and tops on covered faces, a search twice as long from another seed found one lower by over 0.1 eV for 29 (18%), by 1.12 eV at most, and only a higher one for 25. It found one for 1 of the 2 that had none.", "In 14 random cases with no spin in the narrower cells, VASP's r²SCAN+rVV10 gave the saddles' heights over their two ends within 0.008 eV of this program's on average (1.0% of their mean size), and 0.04 eV at worst."], "search": "The learned potential PET-MAD relaxed 56 starts, and then 32 changes to the lowest. The starts brought the free molecule down onto the layer or into a hole in it, or took its poses from the clean face, so a lower form may lie behind a barrier. Some were set aside, as it bonded to a spectator (10 starts); it broke up (1 start). Another learned potential relaxed the lowest again. DFT relaxed 6 of the proposed structures.", "reaction": "Al(CH3)3(g) → Al(CH3)3*", "its_energy_eV": {"covered": {"rev-vdW-DF2": -0.56, "r²SCAN+rVV10": -0.66, "optB88-vdW": -0.67, "RPBE": 0.26, "range": "0.93 eV, 173% of their mean size (0.11 eV without RPBE)", "signs": "differ, but only by RPBE's"}, "clean": {"rev-vdW-DF2": -1.86, "r²SCAN+rVV10": -2.17, "optB88-vdW": -1.77, "RPBE": -0.57}}, "rise_from_the_clean_face_eV": {"rev-vdW-DF2": 1.3, "r²SCAN+rVV10": 1.51, "optB88-vdW": 1.1, "RPBE": 0.83, "range": "0.68 eV, 57% of their mean size (0.41 eV without RPBE)", "signs": "agree"}, "entrance": {"about": "A rough estimate of what it costs to get through the layer. PET-MAD pressed the molecule through the layer onto the slab and lifted it off in several ways, and DFT relaxed only the highest point of the lowest one or two, with the height of its centre held and springs that keep its bonds from stretching far, which can raise it. A point whose layer then moved by over 0.8 Å is passed over, so the easiest way in may be lower. It lay 3.0 Å from the slab. That is no saddle, it includes any rearranging of the layer, and the factor has no entropy. In rev-vdW-DF2 it takes 1.0 eV/Å to hold it there, so it's on a steep slope, and the top lies elsewhere. The layer moved by up to 0.3 Å in that relaxation, so a point further in may lie higher.", "above_the_free_molecule_eV": {"rev-vdW-DF2": 0.41, "r²SCAN+rVV10": 0.23, "optB88-vdW": 0.5, "RPBE": 2.08, "range": "1.85 eV, 230% of their mean size (0.27 eV without RPBE)", "signs": "agree"}, "°C": [200, 300, 400], "log10_Boltzmann_factor": {"rev-vdW-DF2": [-4.4, -3.6, -3.1], "r²SCAN+rVV10": [-2.5, -2.1, -1.7], "optB88-vdW": [-5.3, -4.4, -3.7], "RPBE": [-22.2, -18.3, -15.6], "range": [19.7, 16.2, 13.9], "range_without_RPBE": [2.8, 2.3, 2.0]}}, "in_rev-vdW-DF2": {"bonded": "it lies clear of the slab", "bonded_on_the_clean_face": "Al to 3 Mo; C to 1 Mo (×3)", "bonds_to_the_slab_Å": "none, and the nearest contact is 4.19 Å", "own_bonds_Å": {"Al1–C2": 1.97, "Al1–C6": 1.97, "Al1–C10": 1.98}, "bader_charge_e": -0.02, "bader_charges_e": {"Al1": 2.25, "C2": -0.71, "C6": -0.7, "C10": -0.7}, "work_function_eV": {"the_layer_alone": 3.7, "with_it": 4.01}, "wavenumbers_cm-1": "34 48 56 79 104 113 124 134 136 167 178 181 506 551 553 561 626 629 680 722 727 1177 1179 1184 1395 1396 1397 1406 1406 1409 2911 2915 2916 2974 2977 2978 2986 2990 3000", "to_the_nearest_spectators_Å": ["H13–H(l) 2.37", "H5–H(l) 2.37", "H9–H(l) 2.47"], "structure_Å": "Al1 0.00 0.00 4.42; C2 -1.53 1.18 4.83; H3 -1.54 1.39 5.91; H4 -1.48 2.16 4.32; H5 -2.51 0.73 4.59; C6 -0.20 -1.95 4.66; H7 -1.13 -2.34 4.22; H8 -0.24 -2.19 5.74; H9 0.64 -2.53 4.24; C10 1.81 0.78 4.40; H11 2.22 0.83 5.42; H12 2.53 0.19 3.80; H13 1.82 1.82 4.01; H(l) 3.00 1.88 1.96; H(l) -3.34 0.06 2.47; H(l) 0.82 -3.82 2.14"}, "notes": ["Al(CH3)3* is bound differently on the clean face (Al to 3 Mo; C to 1 Mo (×3)), so the two faces' values are of unlike states."], "doubts": ["Some of these results are doubtful; see the notes after them."], "notes_on_the_results": {"doubts": ["In rev-vdW-DF2 3 of 5 starts of Al(CH3)3* on the clean face didn't stay as they were. The lowest of those became Al(CH3)* + 2 CH3*, 1.31 eV below the given state, which may be short-lived."]}, "run_times": ["a search for a fragment's layers with the learned potential PET-MAD (128 atoms): 2,259 s on 16 vCPUs (AMD EPYC).", "anneals by molecular dynamics, and relaxations with a learned potential, and not DFT (96 atoms): 105 s on one shared H100.", "relaxations with a learned potential, and not DFT, 2 runs (96 to 109 atoms): 1 to 2 s each on one shared H100.", "rev-vdW-DF2 relaxation of a slab in our DFT code, 10 runs (96 to 109 atoms): 73 to 183 s each on 16 vCPUs (AMD EPYC, Intel Xeon).", "rev-vdW-DF2 single point on a slab in our DFT code, with a search for lower electronic states, 4 runs (96 to 109 atoms): 22 to 870 s each on 16 vCPUs (AMD EPYC, Intel Xeon).", "a search for a fragment's poses with the learned potential PET-MAD (77 atoms): 574 s on 16 vCPUs (AMD EPYC).", "a search for a fragment's poses among spectators with the learned potential PET-MAD (109 atoms): 1,088 s on 16 vCPUs (Intel Xeon).", "r²SCAN+rVV10 single point on a slab in our DFT code, with a search for lower electronic states, 3 runs (96 to 109 atoms): 133 to 285 s each on 16 vCPUs (AMD EPYC, Intel Xeon).", "optB88-vdW single point on a slab in our DFT code, with a search for lower electronic states, 3 runs (96 to 109 atoms): 44 to 136 s each on 16 vCPUs (AMD EPYC, Intel Xeon).", "RPBE single point on a slab in our DFT code, with a search for lower electronic states, 3 runs (96 to 109 atoms): 36 to 102 s each on 16 vCPUs (AMD EPYC, Intel Xeon).", "rev-vdW-DF2 force constants of an adsorbate by finite differences in our DFT code, 3 runs (109 atoms): 464 to 767 s each on 16 vCPUs (AMD EPYC, Intel Xeon).", "rev-vdW-DF2 relaxation with a molecule's height held in our DFT code, with the learned potential PET-MAD choosing the steps (109 atoms): 324 s on 16 vCPUs (Intel Xeon)."]}